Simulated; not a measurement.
{"formula": "LiSn2BrCl4", "space_group": "C2/m", "property": "relaxed structure and formation energy", "method": {"name": "r²SCAN+rVV10", "program": "dft"}, "notes": ["The values with spin–orbit coupling rest on a further run, with no atom moved. All the others leave it out.", "The hull is built from a list of measured and predicted phases of these elements, in the same method. Most of those were relaxed by a learned potential and then loosely by DFT, which in a few left the potential's cell as it was.", "A label such as Cl1 counts that element's sites, in the structure's order.", "The formation energy is relative to bcc Li, grey Sn, solid Br₂ and Cl₂ molecules.", "Our list of phases has no other structure of this formula, so none was compared.", "The gap of a halide in r²SCAN+rVV10 is typically 25 to 35% too narrow, by our tests.", "With spin–orbit coupling a gap in r²SCAN+rVV10 is usually too narrow, so it needn't be nearer the real one than the gap without."], "values": {"formation_energy_eV_per_atom": -1.342, "energy_above_hull_meV_per_atom": 35, "cohesive_energy_eV_per_atom": 3.25, "band_gap_eV": 2.95, "gap_is_direct": true, "least_direct_gap_eV": 2.95, "density_g_per_cm3": 3.98, "volume_Å3_per_atom": 24.31, "magnetic_order": "none", "formation_energy_with_spin_orbit_eV_per_atom": -1.334, "band_gap_with_spin_orbit_eV": 2.84, "least_direct_gap_with_spin_orbit_eV": 2.84, "dimensions_of_bonding": 3, "is_polar": false, "nearest_neighbours_Å": {"Li–Cl": 2.54, "Sn–Cl": 2.76, "Sn–Br": 3.09}, "neighbours": {"Li": "6 Cl (2 at 2.54 and 4 at 2.62 Å) [LiCl₆ octahedron, angles 82 to 98°]", "Sn": "5 Cl (2 at 2.76, 1 at 2.82 and 2 at 3.10 Å) and 2 Br at 3.09 Å", "Br": "4 Sn at 3.09 Å", "Cl1": "1 Li at 2.54 Å and 2 Sn at 2.76 Å", "Cl2": "2 Li at 2.62 Å and 3 Sn (1 at 2.82 and 2 at 3.10 Å)"}, "shortest_distances_of_other_pairs_Å": {"Li–Li": 3.96, "Sn–Sn": 3.96, "Li–Sn": 3.96}, "lowest_mixture_of_other_formulas": [{"formula": "SnCl2", "space_group": "Pnma", "share_of_atoms": 0.375, "formation_energy_eV_per_atom": -1.218, "structure_is_from": "the Materials Project"}, {"formula": "SnBrCl", "space_group": "Pnma", "share_of_atoms": 0.375, "formation_energy_eV_per_atom": -1.038, "structure_is_from": "OQMD"}, {"formula": "LiCl", "space_group": "Fm-3m", "share_of_atoms": 0.25, "formation_energy_eV_per_atom": -2.126, "structure_is_from": "the Materials Project"}], "energy_above_that_mixture_meV_per_atom": 35}, "structure": {"cell": {"a": 12.23, "b": 3.956, "c": 8.868, "beta": 114.95}, "sites": [["Li", "2a", 0, 0, 0], ["Sn", "4i", 0.1904, 0, 0.7324], ["Br", "2d", 0, 0.5, 0.5], ["Cl", "4i", 0.1619, 0, 0.297], ["Cl", "4i", 0.3805, 0, 0.0549]], "relaxed_in": "r²SCAN+rVV10", "before_relaxation": {"source": "a calculated one from the Alexandria database", "space_group": "C2/m", "cell": {"a": 12.68, "b": 3.965, "c": 9.796, "beta": 118.64}, "sites": [["Li", "2a", 0, 0, 0], ["Sn", "4i", 0.1837, 0, 0.7511], ["Br", "2d", 0, 0.5, 0.5], ["Cl", "4i", 0.1711, 0, 0.2706], ["Cl", "4i", 0.3847, 0, 0.06]]}}, "notes_on_the_results": {"notes": ["DFT reaches this structure both by itself and after a learned potential has taken the relaxation's first steps. No distortion of lower symmetry was looked for, except any that an order of spins or orbitals brings, so the crystal may be unstable against one.", "Through its 6 Cl, Li shares edges with 2 Li and 6 Sn, and corners with 4 Sn. Through its 2 Br and 5 Cl, Sn shares faces with 2 Sn, edges with 3 Li and 3 Sn, and corners with 2 Li and 2 Sn.", "No moments survive from a start with parallel spins.", "The band gap is direct, at the zone-boundary point k = (1, 0, 0). Here k is in the reciprocal axes of the conventional cell."], "on_the_method": {"known_error": "On compounds with a large volume per atom in our tests, it missed measured formation enthalpies by 0.06 eV per atom and volumes by 1.7% on average. Its competing phases and elements may have used any of our builds. Put on one zero, their energies agreed within 0.13 meV per atom in nine of ten, but about one magnetic run in fifty ended in another state."}}, "run_times": {"relaxation_and_ground_state": ["The learned potential PET-MAD, first guess at the structure, which DFT may not use (8 atoms): 11 s on 4 vCPUs (AMD EPYC).", "r²SCAN+rVV10 single point, 3 runs (8 atoms): from 4 s (36 k-points) to 11 s (48 k-points, spin-polarised) on 4 vCPUs, summing to 22 s.", "r²SCAN+rVV10 relaxation, 3 runs (8 atoms): from 7 s to 11 s (both of those: 30 k-points, 6 steps) on 4 vCPUs, summing to 28 s.", "r²SCAN+rVV10 relaxation (8 atoms, 240 k-points, 3 steps): 9 s on 16 vCPUs (Intel Xeon).", "r²SCAN+rVV10 single point with band energies (8 atoms, 54 k-points, bands at 105 k-points): 4 s on 16 vCPUs (AMD EPYC).", "r²SCAN+rVV10 single point with band energies (8 atoms, 54 k-points, bands at 22 k-points): 4 s on 4 vCPUs (AMD EPYC).", "r²SCAN+rVV10+SOC single point with band energies, 2 runs (8 atoms, 36 k-points): 4 s (with a search for the band edges over many further k-points) and 9 s (bands at 7 k-points) on 16 vCPUs.", "Together these used 11 vCPU-minutes."]}}